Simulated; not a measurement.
{"formula": "LaV2O6(IO3)", "space_group": "Pbcm", "property": "orbital make-up of the electronic states", "method": {"name": "r²SCAN, with Löwdin's projections of the states", "program": "our DFT code", "known_error": "In our tests on 61 crystals, our DFT code and VASP agreed within 0.05 eV on a centre and 1 point on a share nine times in ten, but another choice of orbitals often changes a share by 10 to 60% of itself, and typically moves a centre by 0.1 eV, or by 0.3 for an early metal's d and 0.7 for a metal's p."}, "notes": ["Our DFT code projects the states on free atoms' orbitals, made orthogonal by Löwdin's method, and our own script averages over energy, so counts and shares are approximate.", "A shell's centre is the mean energy of the middle 80% of its filled states, over all its element's atoms, and its marks are the means around their 10% and 90% points. Its count includes its share of the bonds, so a formally empty shell has one too.", "What a shell has below the lowest energy that is counted, as in the 2s bands of N, O and F, is left out, so its count can be short.", "Energies are from the valence-band top, and states are counted down to −12 eV. A shell may have gaps between its marks, so its centre is a mean and needn't be a level. Weight in a distant band can pull a mark far out, and the centre too.", "The shares of the highest filled and the lowest empty state are means over any states that are degenerate with them. Those within 0.3 eV can differ, since a flatter band nearby can outweigh that state.", "The rest of the states lies in shells that aren't named, such as most elements' outer s, or in no orbital, as between the atoms. Most metals' empty p shells aren't projected on, so their neighbours' counts and shares take in part of that weight.", "The d shell of La is wide enough to take in part of the neighbours' states, so its weight in the filled states can be too high.", "The f shell of La is empty in the free atom, so its count is mixed in from other states, and its weight in the filled states depends much on the projection.", "These states are calculated without spin–orbit coupling, which would split I 5p.", "The remaining notes are on the crystal's structure and ground state.", "In our tests on thirteen oxides of pentavalent V, the gap in r²SCAN was from 13% narrower than the measured one to 30% wider, and more often wider."], "structure": {"cell": {"a": 7.105, "b": 14.63, "c": 7.285}, "sites": [["La", "4d", 0.1521, 0.0485, 0.25], ["V", "4c", 0.4726, 0.25, 0], ["V", "4d", 0.1789, 0.7711, 0.25], ["I", "4d", 0.2961, 0.4421, 0.25], ["O", "4c", 0.7442, 0.25, 0], ["O", "4d", 0.0095, 0.6951, 0.25], ["O", "4d", 0.0833, 0.8735, 0.25], ["O", "4d", 0.4619, 0.7768, 0.25], ["O", "4d", 0.4773, 0.9953, 0.25], ["O", "8e", 0.1761, 0.5082, 0.0718], ["O", "8e", 0.3404, 0.1591, 0.0416]], "relaxed_in": "r²SCAN", "starting_structure": "a measured one from the Crystallography Open Database"}, "values": {"filled_shells": {"La 5d": {"electrons_per_atom": 1.0, "centre_eV": -2.87, "lower_mark_eV": -5.2, "upper_mark_eV": -1.0}, "La 4f": {"electrons_per_atom": 0.2, "centre_eV": -1.82, "lower_mark_eV": -4.4, "upper_mark_eV": -0.5}, "V 3d": {"electrons_per_atom": 2.9, "centre_eV": -3.11, "lower_mark_eV": -4.7, "upper_mark_eV": -1.5}, "I 5p": {"electrons_per_atom": 2.2, "centre_eV": -4.86, "lower_mark_eV": -6.4, "upper_mark_eV": -1.9}, "O 2p": {"electrons_per_atom": 4.8, "centre_eV": -2.08, "lower_mark_eV": -4.6, "upper_mark_eV": -0.5}}, "shares_within_0.3_eV_of_the_valence_band_top_percent": {"O 2p": 86, "I 5p": 4, "V 3d": 3, "the rest": 7}, "shares_within_0.3_eV_of_the_conduction_band_bottom_percent": {"V 3d": 75, "O 2p": 17, "I 5p": 2, "La 5d": 1, "the rest": 3}, "shares_of_the_highest_filled_state_percent": {"O 2p": 84, "I 5p": 5, "V 3d": 4, "the rest": 7}, "shares_of_the_lowest_empty_state_percent": {"V 3d": 77, "O 2p": 15, "I 5p": 2, "La 5d": 2, "the rest": 3}}, "ground_state": {"method": "r²SCAN", "program": "our DFT code", "energy_above_hull_meV_per_atom": 0, "magnetic_order": "none"}, "run_times": {"this_property": ["Our DFT code, r²SCAN single point with density of states (52 atoms, 48 k-points, 256-point k-mesh for the density of states): 3.3 min on 16 vCPUs (AMD EPYC)."]}}